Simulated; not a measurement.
{"property": "capture of carriers at a defect's level", "host": "β-Ga₂O₃", "formula": "Ga2O3", "space_group": "C2/m", "defect": "Si on a site of Ga next to an interstitial O", "symbol": "Si_Ga–O_i", "level": "(+1/0)", "lies_on": "site 1 of Ga's 2 kinds (4 O at a mean 1.84 Å in the crystal)", "series": ["Capture at the levels of Si_Ga–O_i in β-Ga₂O₃", "Capture at the (+1/0) level of Si_Ga in β-Ga₂O₃, alone and with a neighbouring defect", "Capture at the (+1/0) level of O_i in β-Ga₂O₃, alone and with a neighbouring defect"], "method": "Every value is calculated by DFT, and not measured, in our plane-wave PAW DFT code. Each is under its method's name: the screened hybrid HSE06; DD-r²SCAN, which is r²SCAN with a share of 1/ε∞ = 0.265 of unscreened exact exchange; the middle-range hybrid HISS; or plain r²SCAN, whose gap is too narrow. The cell has 170 sites, on r²SCAN's lattice, with one mean-value k-point and smooth cutoffs centred on 510 eV (HSE06 and HISS) and 540 eV (DD-r²SCAN and r²SCAN). Each charge's start came from a search of many sites, shapes and spins in r²SCAN and HSE06, on an earlier build. HSE06 relaxed those starts. To find two states that a downhill path joins, one charge's structure is then given the other charge and relaxed. Each method relaxed both states at those spins, and followed each along the line through the minima, with closed shells kept unpolarised. Lower electronic states were searched for at both minima's structures, and not at the other points. The points take a looser SCF tolerance than the default, which moved a test's energy by under 0.2 meV. Where the carrier leaves its orbital on the defect, the difference of the two curves is extended as a straight line. Levels have Kumagai and Oba's correction (Phys. Rev. B 89, 195205), and count from that method's own band edges. The ions beyond the cell are added, as a second vibration that a point charge displaces, to the relaxation energies, Huang–Rhys factors, light, barriers and cross-sections. Cross-sections follow Alkauskas, Yan and Van de Walle (Phys. Rev. B 90, 075202), on each method's anharmonic curves. All take HSE06's electron–phonon coupling with the bands within 26 meV of the edge, uncorrected for the cell's charge, and a point charge's Sommerfeld factor at HSE06's harmonic mean mass. That analysis is by our own code. There is no spin–orbit coupling, dispersion term, vibrational entropy or narrowing of the gap by vibrations.", "lab_check": {"result": "This kind missed most of the marks that were set before it was compared with measurements. Only its levels passed. The figures are HSE06's, mostly for Si, Ge and GaN, and no gate oxide or silicon nitride was checked.", "levels": "Passed in HSE06 and DD-r²SCAN, and missed in the other two. 55 of 57 were found, and missed by 0.13 eV on average (10% of the gap), and by up to 0.67. DD-r²SCAN's missed by 0.13, HISS's by 0.18 and r²SCAN's by 0.28. Differences within a host missed by 0.14 eV, which is 90% of their mean size, though those over 0.2 eV had the right sign in 93% of pairs. The only three in oxides (Ga₂O₃ and ZnO) were all about 0.4 eV too shallow (34 to 71% of their depth). HSE06's gaps of GaN and AlN are 8% too narrow, and the other hybrids' 5 to 16% too wide. Oxides' gaps may be further off.", "relaxation_energies": "Missed. 20 were too large by 0.17 eV on average (53% of the measured mean), as an offset and not a factor, and the other hybrids' were larger still. In GaN about 0.07 eV of that comes from how the measured ones are defined. Changes within a host were good to 28%, and those over 0.1 eV had the right sign in 96% of pairs. Ten phonon energies were 37% too low, largely as they leave out the ions beyond the cell.", "light": "Missed. All 16 energies were too low, by 0.45 eV on average (17%; DD-r²SCAN's missed by 12% and HISS's by 11%) and by up to 1.3 in ZnO, though changes over 0.2 eV within a host all had the right sign. Ten widths in GaN were within 11% on average, but their order was unreliable.", "cross_sections": "Missed badly. 30 of 44 got a value. The 16 that release under three times their relaxation energy were off by a median factor of 10, and by up to 10⁵. The other 14 were off by a median factor of about 6,000, and by up to 10¹⁰ or more, nearly all too low, as were all 7 at attractive centres.", "barriers": "Missed. The cross-sections' own had a value for only 11, which missed by 0.02 eV on average, or as much as their size. Of the 16 classical barriers on the curves, 8 were under 0.1 eV, and the rest were 0.12 to 2.3 eV. So a high barrier or a small cross-section here doesn't show that the real capture is slow."}, "known_error": "A random sample, of 69 levels of 25 defects, was repeated in HSE06 in a cell about twice as large, at one k-point. In gaps over 2 eV the levels moved by 0.3% of the gap on average, the relaxation energies by 1.5% of their mean and the barriers by 5% of theirs. In narrower gaps those were 1.3%, 7% and 27%, the last mostly in a few cases. Cross-sections typically moved under twofold, but at worst by over 10⁵ (in Ge). By the later, fuller set of those repeats, about one in nine distances between the minima, and one in seven Huang–Rhys factors, moved by 10% or more. Searching 26 crossings in all coordinates changed their barriers by about 20% of their mean, and lowered 5 by over 0.1 eV. In a small cell, VASP's HSE06 repeated 172 sums of the two relaxation energies to 0.3% of their mean in the wider gaps, and to 0.5% in the narrower. In one more it ended in another electronic state, and was 55% higher. A barrier that rests on an extended curve is rough. Searching 61 defects again, with three times the random moves, found a lower state at 7 of their 183 stable charges (4%).", "definitions": "Q is the mass-weighted distance along the straight line from the higher charge's minimum (x = 0) to the lower's (x = 1). A charge's relaxation energy is its energy at the other's structure above its own minimum. Its phonon energy is from the cell's curvature along Q about that minimum, and its Huang–Rhys factor counts the phonons in its relaxation. A barrier on the curves is the least classical energy at which the two states meet, with the carrier at its band's edge. Tunnelling or a crossing off the line can make a real activation energy far lower, and a repulsive centre's field adds to it. Marcus's is (released − λ)²/4λ, for the mean relaxation energy λ, where the two are within twofold. A capture is inverted if it releases more than the final charge's relaxation energy. Light's energies are vertical ones, between the level and that band's edge. They're given where they lie in the gap and both charges keep the carrier on the defect, and don't show that it glows. A width is at half height, for a Gaussian. It takes one vibration along the line for all those in the cell, and so is narrower than they would give wherever soft and stiff ones both take part. A cross-section is for direct capture by many phonons alone, into one final structure, and is the coefficient over √(3kT/m), with the density-of-states mass. It leaves out capture through excited or hydrogen-like states, other vibrations, Auger capture and light, so a real one can be far larger. The carrier is taken to be in its band, though many oxides trap holes by themselves. A host's atom between the sites, with an empty site beside it, has sometimes just swung aside by about 1 Å, with its bonds whole. A small v is a vacancy.", "notes_with_values_in_HSE06_unless_they_name_another_method": ["In this host HSE06 traps a hole with no defect, about 0.24 eV from its band's edge. So a defect binds one only by as much as its level is deeper than that.", "Some of these results are doubtful; see the notes after them."], "band_gap_eV": {"HSE06": 4.21, "DD-r²SCAN": 5.54, "HISS": 5.39, "r²SCAN": 3.02}, "level_above_valence_band_eV": {"HSE06": 3.33, "DD-r²SCAN": 4.0, "HISS": 4.18, "r²SCAN": 2.18}, "distance_between_the_minima_u½Å": {"HSE06": 5.43, "DD-r²SCAN": 5.44, "HISS": 5.51, "r²SCAN": 5.41}, "longest_move_of_an_atom_Å": {"HSE06": 0.83, "DD-r²SCAN": 0.84, "HISS": 0.86, "r²SCAN": 0.83}, "part_of_each_relaxation_energy_from_ions_beyond_the_cell_eV": 0.3, "states": [{"charge": 1, "net_spin_μB": 0, "structure_in_HSE06": "One Si lies 0.31 Å from a 4-fold site of Ga, with 4 O at 1.63 to 1.65 Å. One O lies 0.94 Å from a 3-fold site of O, with 1 O at 1.40 Å and 1 Si at 1.65 Å. Those two atoms are 1.65 Å apart.", "relaxation_energy_eV": {"HSE06": 3.03, "DD-r²SCAN": 3.33, "HISS": 3.69, "r²SCAN": 2.31}, "phonon_energy_meV": {"HSE06": 36, "DD-r²SCAN": 38, "HISS": 39, "r²SCAN": 35}, "Huang_Rhys_factor": {"HSE06": 79.0, "DD-r²SCAN": 84.0, "HISS": 91.0, "r²SCAN": 62.0}}, {"charge": 0, "net_spin_μB": 1, "structure_in_HSE06": "One Si lies on a 4-fold site of Ga, with 5 O at 1.68 to 1.76 Å. One O lies between the sites, with 1 Si at 1.70 Å, 3 O at 2.00 to 2.41 Å and 3 Ga at 2.41 to 2.60 Å. Those two atoms are 1.70 Å apart.", "relaxation_is_a_rough_one_from_an_extended_curve_in": "HSE06, DD-r²SCAN, HISS and r²SCAN", "relaxation_energy_eV": {"HSE06": 4.76, "DD-r²SCAN": 5.23, "HISS": 5.56, "r²SCAN": 3.98}, "phonon_energy_meV": {"HSE06": 42, "DD-r²SCAN": 44, "HISS": 44, "r²SCAN": 41}, "Huang_Rhys_factor": {"HSE06": 110.0, "DD-r²SCAN": 120.0, "HISS": 120.0, "r²SCAN": 93.0}}], "electron_capture": {"reaction": "Si_Ga–O_i(+1) + e⁻ → Si_Ga–O_i(0)", "centre": "attractive", "energy_released_eV": {"HSE06": 0.88, "DD-r²SCAN": 1.54, "HISS": 1.21, "r²SCAN": 0.85}, "barrier_rests_on_an_extended_curve_in": "HSE06, DD-r²SCAN, HISS and r²SCAN", "Marcus's_barrier_eV": {"HSE06": 0.58, "DD-r²SCAN": 0.44, "HISS": 0.63, "r²SCAN": 0.42}, "absorbed_light_that_frees_the_carrier_eV": {"HSE06": 3.91, "DD-r²SCAN": 4.87, "HISS": 4.9}, "doubts_on_the_cross_section": "An attractive centre often captures much faster through its hydrogen-like states.", "direct_multiphonon_cross_section_at_300_K_cm²": {"HSE06": "under 1e-24", "DD-r²SCAN": "under 1e-24", "HISS": "under 1e-24", "r²SCAN": "under 1e-24"}, "in_HSE06": {"coupling_eV_per_u½Å": 0.0073, "coupling_taken_at": "Si_Ga–O_i(0)", "Sommerfeld_factor_at_300_K": 7.7}}, "hole_capture": {"reaction": "Si_Ga–O_i(0) + h⁺ → Si_Ga–O_i(+1)", "centre": "neutral", "energy_released_eV": {"HSE06": 3.33, "DD-r²SCAN": 4.0, "HISS": 4.18, "r²SCAN": 2.18}, "barrier_on_the_curves_eV": {"HSE06": 0.03, "HISS": 0.07, "r²SCAN": 0.01}, "Marcus's_barrier_eV": {"HSE06": 0.02, "DD-r²SCAN": 0.0, "HISS": 0.01, "r²SCAN": 0.07}, "emitted_light_eV": {"HSE06": 0.3, "DD-r²SCAN": 0.67, "HISS": 0.49}, "its_width_at_0_K_eV": {"DD-r²SCAN": 0.54}, "doubts_on_the_cross_section": "In HSE06, DD-r²SCAN and HISS the curves cross close to the minimum at which the coupling was taken, where a coupling that is linear in the move vanishes, so the cross-section may be off tenfold or more, mostly by being too small.", "direct_multiphonon_cross_section_at_300_K_cm²": {"HSE06": 2.8e-16, "DD-r²SCAN": 5.2e-17, "HISS": 1.7e-16}, "its_range_among_the_hybrids_in_decades": 0.7, "in_HSE06": {"coupling_eV_per_u½Å": 0.037, "coupling_taken_at": "Si_Ga–O_i(0)", "Sommerfeld_factor_at_300_K": 1.0, "coefficient_at_300_K_cm³_per_s": 1.7e-09, "cross_section_cm²": {"150 K": 3e-16, "450 K": 2.9e-16}, "its_activation_energy_near_300_K_eV": 0.0}}, "agreement_between_methods": {"the_level_lies": {"in the gap's upper half": "HSE06, DD-r²SCAN, HISS and r²SCAN"}, "the_lower_barrier_on_the_curves_is": {"the hole's": "HSE06, DD-r²SCAN, HISS and r²SCAN"}, "the_electron's_capture_is": {"not inverted": "HSE06, DD-r²SCAN, HISS and r²SCAN"}, "the_hole's_capture_is": {"inverted": "HSE06, DD-r²SCAN and HISS", "not inverted": "r²SCAN"}, "range_of_λ_among_the_hybrids_as_percent_of_its_mean": 17}, "atoms_in_HSE06": {"orbital_that_takes_the_carrier": "By Löwdin's projections at x = 0.57 and one k-point, which can make like atoms differ, it has 47% on O1 (mostly p) and 39% on O2 (mostly p), and 1% on the half of the atoms that is furthest from the defect.", "bonds_and_near_distances_that_change_most_Å_from_+1_to_0": ["O1–O2 1.402 → 2.003", "Si1–O2 2.343 → 1.759", "O3–Si1 1.628 → 1.764", "O7–Ga1 1.953 → 2.086", "Ga2–O3 2.232 → 2.118", "O2–Ga1 1.931 → 2.023"], "columns": "atom | place at x = 0, in Å from the defect's middle | move to x = 1, in Å | moments at x = 0 and 1, in μB | Bader charges likewise", "nearest_atoms": ["Si1 | 0.49 0.00 0.66 | -0.10 0.06 -0.41 | 0.00 0.01 | 3.30 3.30", "O1 | -0.49 0.00 -0.66 | -0.39 0.74 0.01 | 0.00 0.62 | -0.85 -1.08", "O2 | 0.47 0.00 -1.68 | 0.27 -0.12 0.23 | 0.00 0.24 | -0.72 -1.33", "O3 | -0.71 0.00 1.76 | -0.01 -0.04 -0.14 | 0.00 0.01 | -1.54 -1.49", "O4 | 1.39 -1.36 0.66 | -0.09 0.02 -0.02 | 0.00 0.00 | -1.52 -1.49", "O5 | 1.39 1.35 0.66 | -0.01 0.02 -0.03 | 0.00 0.00 | -1.52 -1.50", "O6 | -2.48 1.53 -0.14 | -0.32 0.06 0.06 | 0.00 0.10 | -1.33 -1.28", "Ga1 | 0.50 1.61 -2.75 | -0.02 -0.08 0.16 | 0.00 0.00 | 2.06 2.06", "Ga2 | -2.81 0.01 0.99 | 0.07 -0.01 0.00 | 0.00 0.00 | 2.05 2.05", "O7 | 0.59 3.07 -4.04 | 0.00 -0.02 0.03 | 0.00 0.00 | -1.34 -1.35"]}, "curves_in_HSE06": {"columns": "x | Q in u½Å | the cell's energy in eV above its own minimum, of Si_Ga–O_i(+1) | of Si_Ga–O_i(0). Brackets mark a point that the curve leaves out, as one charge's electrons are changing their state there or before it, and a dash one that wasn't obtained.", "points": ["-0.76 | -4.15 | 2.609 | (3.870)", "-0.55 | -2.98 | 1.385 | (2.657)", "-0.35 | -1.91 | 0.589 | (1.871)", "-0.17 | -0.95 | 0.148 | (1.435)", "0.00 | 0.00 | 0.000 | (1.290)", "0.14 | 0.78 | 0.096 | (1.385)", "0.29 | 1.55 | 0.364 | (1.641)", "0.43 | 2.33 | 0.759 | (1.736)", "0.57 | 3.10 | 1.228 | 1.068", "0.71 | 3.88 | 1.722 | 0.490", "0.86 | 4.66 | 2.217 | 0.125", "1.00 | 5.43 | 2.730 | 0.000", "1.15 | 6.25 | 3.339 | 0.148", "1.30 | 7.08 | 4.080 | 0.610", "1.46 | 7.91 | 5.017 | 1.416", "1.61 | 8.74 | (6.247) | 2.618"]}, "host_crystal": {"primitive_cell_Å": ["0.0000 3.0398 0.0000", "-1.3888 0.0000 5.6410", "6.1283 -1.5199 0.0022"], "supercell_matrix": [[-2, -2, -1], [-4, 1, 0], [1, -1, -2]], "nearest_image_Å": 12.6, "means_over_directions_in_r²SCAN": {"optical_permittivity": 3.78, "static_permittivity": 11.0, "mean_longitudinal_optical_phonon_meV": 80}, "masses_of_one_band_and_valley_in_HSE06": {"electron": {"density_of_states": 0.27, "harmonic_mean": 0.27}, "hole": {"density_of_states": 3.7, "harmonic_mean": 3.6}}}, "notes_on_the_results": {"notes_with_values_in_HSE06_unless_they_name_another_method": ["At the other charge's structure Si_Ga–O_i(+1) has a lower electronic state than the one whose values are given: by 0.14 eV in DD-r²SCAN (net spin 0 μB) and 0.12 eV in HISS (net spin 0 μB).", "Si_Ga–O_i(0) is never the lowest charge (a negative U), by at least 0.48 eV: +1 and -1 are equal at 2.85 eV from the valence band's edge.", "In HSE06, DD-r²SCAN, HISS and r²SCAN an atom moves by over 0.6 Å, so one straight vibration describes the change only roughly."]}, "run_times": ["HSE06 relaxation and search for lower electronic states in our DFT code, 3 runs (171 atoms): 30 to 34 s each on one H100.", "HSE06 in our DFT code: both charges' relaxations, the points of both curves, and the searches for lower electronic states (171 atoms): 294 s on one H100.", "HSE06 relaxation of the perfect supercell, and band edges in the primitive cell, in our DFT code (170 atoms): 19 s on one H200.", "HSE06 electron–phonon couplings with the band edges in our DFT code (171 atoms): 117 s on one H100.", "DD-r²SCAN in our DFT code: both charges' relaxations, the points of both curves, and the searches for lower electronic states (171 atoms): 400 s on one H100.", "DD-r²SCAN relaxation of the perfect supercell, and band edges in the primitive cell, in our DFT code (170 atoms): 17 s on one H200.", "HISS in our DFT code: both charges' relaxations, the points of both curves, and the searches for lower electronic states (171 atoms): 379 s on one H100.", "HISS relaxation of the perfect supercell, and band edges in the primitive cell, in our DFT code (170 atoms): 51 s on one H200.", "r²SCAN in our DFT code: both charges' relaxations, the points of both curves, and the searches for lower electronic states (171 atoms): 1,383 s on 32 vCPUs (AMD EPYC 9755).", "r²SCAN relaxation of the perfect supercell, and band edges in the primitive cell, in our DFT code (170 atoms): 20 s on 32 vCPUs (AMD EPYC)."]}